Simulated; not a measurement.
{"formula": "La4P3F", "space_group": "Cmmm", "property": "relaxed structure and formation energy", "method": {"name": "r²SCAN+rVV10", "program": "dft"}, "notes": ["A learned potential took the relaxation's first steps, and DFT finished it. No distortion of lower symmetry was looked for, except any that an order of spins or orbitals brings, so the crystal may be unstable against one.", "The hull is built from a list of measured and predicted phases of these elements, in the same method. Most of those were relaxed by a learned potential and then loosely by DFT, which in a few left the potential's cell as it was.", "The states at the Fermi level are averaged over about 0.1 eV.", "A label such as La1 counts that element's sites, in the structure's order.", "The formation energy is relative to double hcp La, black P (measured enthalpies usually start from red P or else from white P, which lies higher) and F₂ molecules.", "Our list of phases has no other structure of this formula, so none was compared."], "structure": {"cell": {"a": 8.309, "b": 11.709, "c": 4.192}, "sites": [["La", "4g", 0.2546, 0, 0], ["La", "4j", 0, 0.2477, 0.5], ["P", "2c", 0.5, 0, 0.5], ["P", "4e", 0.25, 0.25, 0], ["F", "2d", 0, 0, 0.5]], "relaxed_in": "r²SCAN+rVV10", "before_relaxation": {"source": "a calculated one from the Alexandria database", "space_group": "Cmmm", "cell": {"a": 8.352, "b": 11.74, "c": 4.199}, "sites": [["La", "4g", 0.2572, 0, 0], ["La", "4j", 0, 0.2485, 0.5], ["P", "2c", 0.5, 0, 0.5], ["P", "4e", 0.25, 0.25, 0], ["F", "2d", 0, 0, 0.5]]}}, "values": {"formation_energy_eV_per_atom": -2.088, "energy_above_hull_meV_per_atom": 44, "cohesive_energy_eV_per_atom": 5.64, "band_gap_eV": 0.0, "states_at_fermi_level_per_eV_per_atom": 0.39, "unenhanced_sommerfeld_coefficient_mJ_per_K2_per_mol_of_atoms": 0.92, "density_g_per_cm3": 5.44, "volume_Å3_per_atom": 25.49, "magnetic_order": "none", "dimensions_of_bonding": 3, "is_polar": false, "nearest_neighbours_Å": {"La–F": 2.9, "La–P": 2.92}, "neighbours": {"La1": "4 P (2 at 2.92 and 2 at 2.93 Å) and 2 F at 2.98 Å [LaP₄F₂ octahedron]", "La2": "1 F at 2.90 Å and 5 P at 2.95 Å [LaFP₅ octahedron]", "P1": "6 La (4 at 2.92 and 2 at 2.95 Å)", "P2": "6 La (2 at 2.93 and 4 at 2.95 Å)", "F": "6 La (2 at 2.90 and 4 at 2.98 Å)"}, "lowest_mixture_of_other_formulas": [{"formula": "La6P5", "space_group": "C2/m", "share_of_atoms": 0.825, "formation_energy_eV_per_atom": -1.663, "structure_is_from": "Alexandria"}, {"formula": "LaF3", "space_group": "P6_3cm", "share_of_atoms": 0.167, "formation_energy_eV_per_atom": -4.559, "structure_is_from": "the Materials Project"}, {"formula": "La", "share_of_atoms": 0.008}], "energy_above_that_mixture_meV_per_atom": 44}, "notes_on_the_results": {"notes": ["Through its 4 P and 2 F, La1 shares edges with 12 La, and corners with 6 La (La–P/F–La 180°). Through its 5 P and 1 F, La2 shares edges with 12 La, and corners with 6 La (La–F/P–La 180°).", "No lower state came from starting with parallel spins. The first, coarse run had moments, which died in the relaxation."], "on_the_method": {"known_error": "On compounds with a large volume per atom in our tests, it missed measured formation enthalpies by 0.06 eV per atom and volumes by 1.7% on average. Its competing phases and elements may have used any of our builds. Put on one zero, their energies agreed within 0.13 meV per atom in nine of ten, but about one magnetic run in fifty ended in another state."}}, "run_times": {"relaxation_and_ground_state": ["The learned potential PET-MAD, first guess at the structure, which DFT may not use (8 atoms): 17 s on 4 vCPUs (AMD EPYC).", "r²SCAN+rVV10 single point, 5 runs (8 atoms): from 9 s (144 k-points, light settings) to 20 s (432 k-points) on 4 vCPUs (AMD EPYC), summing to 71 s.", "r²SCAN+rVV10 relaxation, 2 runs (8 atoms, 224 k-points, spin-polarised, 4 steps): 13 to 22 s each on 16 vCPUs (AMD EPYC).", "r²SCAN+rVV10 single point with band energies (8 atoms, 240 k-points, bands at 188 k-points): 11 s on 16 vCPUs (AMD EPYC).", "Together these used 18 vCPU-minutes."]}}